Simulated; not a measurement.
{"formula": "Cu2ZnSnSe3S", "space_group": "Cm", "property": "orbital make-up of the electronic states", "method": {"name": "r²SCAN, with Löwdin's projections of the states", "program": "our DFT code", "known_error": "In our tests on 61 crystals, our DFT code and VASP agreed within 0.05 eV on a centre and 1 point on a share nine times in ten, but another choice of orbitals often changes a share by 10 to 60% of itself, and typically moves a centre by 0.1 eV, or by 0.3 for an early metal's d and 0.7 for a metal's p."}, "notes": ["Our DFT code projects the states on free atoms' orbitals, made orthogonal by Löwdin's method, and our own script averages over energy, so counts and shares are approximate.", "A shell's centre is the mean energy of the middle 80% of its filled states, over all its element's atoms, and its marks are the means around their 10% and 90% points. Its count includes its share of the bonds, so a formally empty shell has one too.", "In our tests against measurement (in arXiv:1505.05245 and arXiv:2007.11150), r²SCAN put the d states of Zn and Cd 1.6 to 3.2 eV too high.", "Energies are from the Fermi level, and states are counted down to −12 eV, or −17 for Zn 3d, Sn 5s, Sn 5p, Se 4p and S 3p. A shell may have gaps between its marks, so its centre is a mean and needn't be a level. Weight in a distant band can pull a mark far out, and the centre too.", "Densities of states are of both spins, and are converged to about 5%, except beside narrow peaks and in dips. Those at the Fermi level are averaged over about 0.1 eV, so beside a steep edge they take in its tail.", "The rest of the states lies in shells that aren't named, such as most elements' outer s, or in no orbital, as between the atoms. Most metals' empty p shells aren't projected on, so their neighbours' counts and shares take in part of that weight.", "These states are calculated without spin–orbit coupling, which would split Se 4p and Sn 5p.", "The remaining notes are on the crystal's structure and ground state.", "r²SCAN puts Cu's and Ag's filled d levels too high, so such a compound's gap is typically 0.6 to 1.1 eV too narrow, and can close."], "structure": {"cell": {"a": 7.919, "b": 7.966, "c": 6.894, "beta": 125.12}, "sites": [["Cu", "4b", 0, 0.2357, 0], ["Zn", "2a", -0.0032, 0, 0.4789], ["Sn", "2a", 0.4885, 0, 0.4852], ["Se", "2a", 0.615, 0, 0.2141], ["Se", "4b", 0.1282, 0.24, 0.7553], ["S", "2a", 0.1062, 0, 0.2249]], "relaxed_in": "r²SCAN", "starting_structure": "a calculated one from the Materials Project"}, "values": {"filled_shells": {"Cu 3d": {"electrons_per_atom": 9.8, "centre_eV": -2.0, "lower_mark_eV": -3.8, "upper_mark_eV": -0.9}, "Zn 3d": {"electrons_per_atom": 10.0, "centre_eV": -7.5, "lower_mark_eV": -7.7, "upper_mark_eV": -7.0}, "Sn 5s": {"electrons_per_atom": 1.3, "centre_eV": -8.8, "lower_mark_eV": -14.6, "upper_mark_eV": -4.5}, "Sn 5p": {"electrons_per_atom": 2.0, "centre_eV": null, "lower_mark_eV": null, "upper_mark_eV": -2.1}, "Se 4p": {"electrons_per_atom": 4.8, "centre_eV": -3.8, "lower_mark_eV": -6.3, "upper_mark_eV": -1.0}, "S 3p": {"electrons_per_atom": 4.9, "centre_eV": -4.36, "lower_mark_eV": -6.7, "upper_mark_eV": -1.4}}, "states_at_the_fermi_level_per_eV_per_atom": 0.002, "mean_states_per_eV_per_atom_in_ranges_from_the_fermi_level": {"−1.5 to 0 eV": 0.72, "−0.3 to 0 eV": 0.12, "0 to 0.3 eV": 0.001, "0 to 1.5 eV": 0.16}, "shares_at_the_fermi_level_percent": {"Cu 3d": 43, "Se 4p": 43, "S 3p": 10, "Zn 3d": 1, "the rest": 2}, "states_at_the_fermi_level_per_eV_per_atom_of_its_element": {"Cu 3d": 0.004, "Zn 3d": 0.0, "Sn 5s": 0.0, "Sn 5p": 0.0, "Se 4p": 0.003, "S 3p": 0.002}}, "ground_state": {"method": "r²SCAN", "program": "our DFT code", "energy_above_hull_meV_per_atom": 20, "magnetic_order": "none"}, "notes_on_the_results": {"notes": ["Part of Sn 5p lies far down, among the s bands, which pull its lower mark down to −14.0 eV, and can pull its centre too, which comes out at −6.12 eV, so neither is given as a value.", "Within 1.5 eV of the Fermi level the density of states, per eV and atom and averaged over about 0.1 eV, is highest (1.37) at the lower end of that range. Unaveraged, it is under 0.002, as in a gap or a very light band, from about −0.03 to +0.23 eV."]}, "run_times": {"this_property": ["Our DFT code, r²SCAN single point with density of states (8 atoms, 7×7×7 k-mesh, 2,028-point k-mesh for the density of states): 45 s on 16 vCPUs (AMD EPYC)."]}}